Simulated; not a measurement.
{"formula": "LaMg4In2", "space_group": "P4_2/mnm", "property": "optical response and colour of a metal", "method": {"name": "r²SCAN", "program": "dft", "known_error": "In our tests on 21 metals, its reflectance near 633 nm missed the measured one by 4 percentage points in the median, but by 19 to 28 in copper, TiN and AuAl₂, and in an earlier test by 38 in VN."}, "notes": ["The spectrum is that of independent particles, without local fields or spin–orbit coupling. The free electrons' damping isn't calculated, but taken as 0.1 eV. The transitions between bands are smeared by 0.1 eV, and their lifetimes, which would smooth peaks and dips, are left out.", "A reflectance is a flat surface's at normal incidence, and the colour is that of its mirror reflection in daylight. They and ε are means over polarisations. The film is free-standing and has that mean ε, and the sunlight is AM1.5G. The sphere is far smaller than the wavelength, and a value for a range is a mean over photon energy. The dip is the lowest clear local minimum from 390 to 750 nm, and its place is only rough.", "r²SCAN misplaces the f levels of La, so the transitions from or to them are unreliable.", "The lowest plasmon is taken as the first energy at which ε₁ rises through zero with an ε₂ under 2, or under 5 if that zero is sharp. The strongest peak of energy loss can lie far higher. Over 8 eV ε₁ often grazes zero, so the plasmon can be many eV wide, and another zero could have counted. Its energy hasn't been tested against measurement."], "structure": {"cell": {"a": 8.71, "c": 4.689}, "sites": [["La", "2a", 0, 0, 0], ["Mg", "8i", 0.1574, 0.595, 0], ["In", "4f", 0.2907, 0.2907, 0]], "relaxed_in": "r²SCAN", "starting_structure": "a calculated one from the Alexandria database"}, "values": {"unscreened_plasma_energy_of_free_electrons_eV": 3.48, "polarisation_of_plasmon_and_onset": "none, as they are those of the mean ε", "lowest_plasmon_eV": 11.3, "interband_onset_eV": null, "reflectance_percent": {"450 nm": 60, "550 nm": 62, "633 nm": 66, "650 nm": 67}, "permittivity_at_633_nm": {"ε1": -11, "ε2": 21}, "dip_in_reflectance": {"wavelength_nm": 400, "reflectance_percent": 57}, "interband_ε2": {"0.5 eV": 67, "0.75 eV": 40, "1 eV": 35, "1.25 eV": 35, "1.5 eV": 37, "2 eV": 20, "3 eV": 11, "5 eV": 4.4}, "plasmonic_quality_−ε1/ε2_at_633_nm": 0.52, "colour_CIELAB": {"L*": 83, "a*": 2, "b*": 2, "C*": 3}, "sunlight_absorbed_by_an_opaque_piece_percent": 36, "daylight_through_a_10_nm_film_percent": 23, "width_of_hyperbolic_range_eV": 0.0, "absorption_of_a_small_sphere_in_water_um2_per_um3": {"400 to 700 nm": 16, "700 to 1350 nm": 4.1}, "mean_interband_ε2_from_800_to_2500_nm": 39}, "ground_state": {"method": "r²SCAN", "program": "dft", "energy_above_hull_meV_per_atom": 21, "magnetic_order": "none"}, "notes_on_the_results": {"notes": ["The mean ε₁ first rises through zero at 1.08 eV, but with an ε₂ of 35 that is too damped to count as a plasmon. The lowest zero that is sharp, or has little loss, is the plasmon at 11.30 eV.", "The mean ε₂ of the transitions between bands is already over 1 at 0.3 eV, the lowest energy that is looked at, so no onset is given. A clear window, in which it stays under 1 just above the plasmon, is looked for only where the plasmon lies under 5 eV.", "The absorption of a small sphere of it in water has no strong, clear peak between 0.5 and 5 eV, but rises to 98 μm² per μm³ by 5 eV. The sphere's plasmon needs ε₁ near −3.5 and a small ε₂.", "From 1.29 eV to 1.47 eV, ε₁ is negative for one polarisation and positive for another, and that is the widest of several such stretches. But to count as hyperbolic it has to be larger in size than ε₂ in both, and no such range is 0.05 eV wide. Within that stretch it comes nearest at 1.41 eV, where ε is −3.0 + 38i across c and 3.1 + 35i along c."]}, "run_times": {"this_property": ["r²SCAN single point with independent-particle optics (14 atoms, 225 k-points, 202 bands, k·p interpolation between the k-points): 2.3 min on 4 vCPUs (AMD EPYC)."]}}